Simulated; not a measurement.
{"formula": "Bi5Ir2O12", "space_group": "C2/m", "property": "vacancy", "of": {"defect": "Ir vacancy", "charge": 0}, "method": {"name": "r²SCAN supercell, relaxed in a fixed cell", "program": "dft", "known_error": "In 25 pure metals the vacancy's energy was 0.3 eV from the measured one on average and up to 1.1 eV off; no alloy or metallic compound was checked, and of magnetic compounds only two oxides, whose O vacancies were 0.3 and 0.9 eV too high."}, "notes": ["The values leave out spin–orbit coupling.", "The remaining notes are on the crystal's structure and ground state.", "Without a U, r²SCAN can turn an insulating oxide or halide with moments into a metal.", "r²SCAN can give a metal moments that are too large, or that the real one lacks, and can choose the wrong order."], "caution": "Some of these results are doubtful; see the notes after them.", "values": {"formation_energy_with_its_atom_put_in_its_element_eV": null, "element_as": null, "change_of_net_moment_muB": null}, "structure": {"cell": {"a": 12.684, "b": 6.152, "c": 7.361, "beta": 106.81}, "sites": [["Bi", "2a", 0, 0, 0], ["Bi", "4i", 0.3014, 0, 0.1448], ["Bi", "4i", 0.3042, 0, 0.6654], ["Ir", "4h", 0, 0.2477, 0.5], ["O", "4i", 0.0021, 0, 0.3296], ["O", "4i", 0.4967, 0, 0.675], ["O", "8j", 0.1533, 0.2459, 0.0842], ["O", "8j", 0.1617, 0.2646, 0.5853]], "relaxed_in": "r²SCAN", "starting_structure": "a calculated one from the Alexandria database"}, "ground_state": {"method": "r²SCAN", "program": "dft", "energy_above_hull_meV_per_atom": 47, "magnetic_order": "antiferromagnetic"}, "notes_on_the_results": {"notes": ["Those differ slightly, which adds to the error of any difference between the runs, and can by itself fail a check.", "Its energy isn't settled. It changes the moments of atoms over 5.1 Å away by up to 0.7 μB, so the supercell has left the crystal's magnetic state. In a supercell of 76 atoms that repeats every 8.8 Å, the calculation gave 2.20 eV for the vacancy, against fcc Ir (space group Fm-3m). The cell's net moment changed by 1.01 μB. A lone vacancy's energy in this crystal may be very different, so nothing here counts as a value. A learned potential (PET-OMat) gave DFT its first guess.", "The remaining notes are on the crystal's structure and ground state.", "Spin–orbit coupling takes the ground state's density of states at the Fermi level from 0.24 to 0.31 per eV per atom.", "The moments vanish in a run with spin–orbit coupling, so the magnetic order that is given may exist only without it."]}, "run_times": {"this_property": ["The learned potential PET-OMat, relaxations of a supercell with a vacancy (75 atoms, 1 defect position): 90 s on 16 vCPUs (AMD EPYC).", "r²SCAN relaxation in a fixed cell (75 atoms, 18 k-points, spin-polarised, 14 steps): 69 min on 16 vCPUs (AMD EPYC).", "r²SCAN relaxation in a fixed cell (75 atoms, 18 k-points, spin-polarised, 14 steps): 2.2 h on 32 vCPUs (AMD EPYC).", "r²SCAN single point (38 atoms, 256 k-points, spin-polarised): 7 s on one H100 GPU.", "r²SCAN single point (38 atoms, 36 k-points, spin-polarised): 69 s on 4 vCPUs (Intel Xeon 6975P-C).", "r²SCAN single point (75 atoms, 18 k-points, spin-polarised): 2.6 min on 16 vCPUs (AMD EPYC).", "r²SCAN relaxation in a fixed cell, with its SCF unconverged (75 atoms, 18 k-points, spin-polarised): 37 min on 16 vCPUs (AMD EPYC).", "r²SCAN single point, 3 runs (128 k-points, spin-polarised): from 11 min (76 atoms) to 21 min (75 atoms) on 16 vCPUs, summing to 47 min.", "r²SCAN relaxation in a fixed cell (76 atoms, 18 k-points, spin-polarised, 7 steps): 4.4 min on 16 vCPUs (AMD EPYC).", "Together these used 114 vCPU-hours and 7 s of an H100.", "Its runs, timed or not, include those on the perfect crystal, but not any shared ones behind its element's energy."]}}